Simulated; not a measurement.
{"formula": "RbNaAl2Br8", "space_group": "R-3", "property": "Bader charges", "method": {"name": "r²SCAN+rVV10, with Bader's analysis of the density", "program": "our DFT code", "known_error": "In our tests on over 100 crystals, our DFT code's and VASP's mean charges of an element differed by 0.01 e in the median, and by about 0.3 e at most, in perchlorates, where our DFT code's match a calculation with all the electrons."}, "notes": ["A Bader charge is not an oxidation state: in a salt it's usually smaller, and in an alloy it also counts how the atoms share the space.", "Our own script averages the atoms' charges, and gives any maximum of the density on a bond between two like atoms of a non-metal or metalloid to those atoms.", "The remaining notes are on the crystal's structure and ground state.", "The gap of a halide in r²SCAN+rVV10 is typically 25 to 35% too narrow, by our tests."], "structure": {"cell": {"a": 6.745, "c": 28.759}, "sites": [["Rb", "3a", 0, 0, 0], ["Na", "3b", 0, 0, 0.5], ["Al", "6c", 0, 0, 0.2521], ["Br", "6c", 0, 0, 0.3322], ["Br", "18f", -0.0032, 0.3535, 0.4398]], "relaxed_in": "r²SCAN+rVV10", "starting_structure": "a calculated one from the Alexandria database"}, "values": {"mean_charges_e": {"Rb": 0.89, "Na": 0.88, "Al": 2.36, "Br": -0.81}, "mean_basin_volumes_Å3": {"Rb": 30.8, "Na": 9.8, "Al": 5.3, "Br": 40.8}}, "ground_state": {"method": "r²SCAN+rVV10", "program": "our DFT code", "energy_above_hull_meV_per_atom": 0, "magnetic_order": "none"}, "run_times": {"this_property": ["Our DFT code, r²SCAN+rVV10 single point with Bader charges (12 atoms, 108 k-points): 42 s on 4 vCPUs (Intel Xeon)."]}}